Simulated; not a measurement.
{"formula": "AgAlTe2", "space_group": "I-42d", "property": "the gap, split-off energies, and Rashba and valley splittings of an insulator", "method": {"name": "a study of the band edges with spin–orbit coupling, starting from the crystal as relaxed in r²SCAN+rVV10", "program": "dft", "settings": {"functional": "r2SCAN"}, "run_in": "r²SCAN with spin–orbit coupling", "as_run": ["The DFT code calculated the crystal again in r²SCAN with spin–orbit coupling, self-consistently and with no atom moved."], "in_general": "The DFT code finds the band edges self-consistently with spin–orbit coupling, on the ground state's structure. A Rashba or other linear coefficient is half the slope at which the spins' branches part, from where time reversal joins them. In r²SCAN, split-off energies lie typically 5% under the measurements in Carrier and Wei (arXiv:cond-mat/0403409). One giant Rashba splitting matches Sakano's photoemission (arXiv:1205.3005). The gaps are too narrow. The DFT code gives the levels and spins. Our own scripts take their differences and slopes, and take the crystal field out of a split-off energy by Hopfield's model."}, "notes": ["The DFT code calculated the crystal again in r²SCAN with spin–orbit coupling, self-consistently and with no atom moved."], "values": {"band_gap_with_spin–orbit_coupling_in_r²SCAN_in_eV": 1.58, "split-off_energy_of_the_valence_edge_in_r²SCAN_in_eV": 0.637, "spin_splitting_at_the_valence_edge_in_r²SCAN_in_meV": 24, "linear_coefficient_of_the_valence_edge's_spin_splitting_in_r²SCAN_in_eV_Å": 0.42, "share_of_Rashba's_pattern_in_the_valence_edge's_spins_in_r²SCAN_in_%": 0, "share_of_the_valence_edge's_spins_on_one_axis_in_r²SCAN_in_%": 50, "overall_share_of_the_valence_edge's_spins_on_one_axis_in_r²SCAN_in_%": 50, "split-off_energy_of_the_conduction_edge_in_r²SCAN_in_eV": null, "spin_splitting_at_the_conduction_edge_in_r²SCAN_in_meV": 0, "linear_coefficient_of_the_conduction_edge's_spin_splitting_in_r²SCAN_in_eV_Å": 0.06, "share_of_Rashba's_pattern_in_the_conduction_edge's_spins_in_r²SCAN_in_%": 0, "share_of_the_conduction_edge's_spins_on_one_axis_in_r²SCAN_in_%": 50, "overall_share_of_the_conduction_edge's_spins_on_one_axis_in_r²SCAN_in_%": 50, "valley_splitting_of_the_valence_edge_in_r²SCAN_in_meV": 0}, "structure": {"cell": {"a": 6.344, "c": 12.019}, "sites": [["Ag", "4a", 0, 0, 0], ["Al", "4b", 0, 0, 0.5], ["Te", "8d", 0.2706, 0.25, 0.125]], "relaxed_in": "r²SCAN+rVV10", "starting_structure": "a measured one from the Crystallography Open Database"}, "notes_on_the_results": {"notes": ["Band gap with the coupling: 1.58 eV, indirect, from a point near k = (0.03, 0, 0) to Γ, against 1.75 eV without it. At the conduction edge's k-point the direct gap is only 4.4 meV wider. Here k is in the reciprocal axes of the conventional cell.", "Without the coupling, the valence edge at Γ has three levels within 194 meV. With it, the second pair of levels there lies 137 meV lower than the first, and the third 723 meV lower. That fits one threefold level which the crystal field has split, with a split-off energy of 637 meV, though the levels' orbitals weren't examined.", "Without the coupling, the conduction edge isn't a threefold level that lies clear of the other bands, so it gets no split-off energy.", "Spins at the valence edge: the band's two branches lie 24 meV apart. The edge lies 0.028 Å⁻¹ from Γ, where time reversal makes them meet, and 4.4 meV higher than the band there. Near Γ they part by 2αk, with a linear coefficient α of 0.42 eV Å across [0 0 1] and next to nothing along it. The spins turn the opposite way to k as k goes round the point, in Dresselhaus's pattern. Their component along any one axis makes up at most 50% of their squared length, with each direction of k weighted by its splitting squared. By the same measure, Rashba's pattern makes up 0%.", "Spins at the conduction edge: the band's two branches lie within 1 meV of each other. Near Γ they part by 2αk, with a linear coefficient α of 0.06 eV Å across [0 0 1] and next to nothing along it. The spins turn the opposite way to k as k goes round the point, in Dresselhaus's pattern. Their component along any one axis makes up at most 50% of their squared length, with each direction of k weighted by its splitting squared. By the same measure, Rashba's pattern makes up 0%."]}, "run_times": {"this_calculation": ["r²SCAN single point, 2 runs (8 atoms): 4 s (36 k-points) and 7 s (147 k-points) on 4 vCPUs (AMD EPYC).", "r²SCAN single point with band energies, 2 runs (8 atoms, 36 k-points): 6 s (bands at 3 k-points) and 15 s (bands at 49 k-points) on 4 vCPUs (AMD EPYC).", "r²SCAN+SOC single point with band energies (8 atoms, 36 k-points, with a search for the band edges over many further k-points): 28 s on 16 vCPUs (Intel Xeon).", "Together these used 9.6 vCPU-minutes."]}}